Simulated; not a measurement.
{"formula": "BaSrSi4", "space_group": "Pnma", "property": "Bader charges", "method": {"name": "r²SCAN, with Bader's analysis of the density", "program": "our DFT code", "known_error": "In our tests on over 100 crystals, our DFT code's and VASP's mean charges of an element differed by 0.01 e in the median, and by about 0.3 e at most, in perchlorates, where our DFT code's match a calculation with all the electrons."}, "notes": ["Sites are numbered by element in the order of the structure's list, and are given only where an element's atoms differ by 0.05 e or more.", "A Bader charge is not an oxidation state: in a salt it's usually smaller, and in an alloy it also counts how the atoms share the space.", "Our own script averages the atoms' charges, and gives any maximum of the density on a bond between two like atoms of a non-metal or metalloid to those atoms."], "caution": "The crystal's structure or ground state is in some doubt; see the notes after the results.", "structure": {"cell": {"a": 9.158, "b": 6.578, "c": 11.25}, "sites": [["Ba", "4c", 0.019, 0.25, 0.1868], ["Sr", "4c", 0.3579, 0.25, 0.906], ["Si", "4c", 0.1981, 0.25, 0.4624], ["Si", "4c", 0.4047, 0.25, 0.5952], ["Si", "8d", 0.1874, 0.0684, 0.6465]], "relaxed_in": "r²SCAN", "starting_structure": "a calculated one from the Alexandria database"}, "values": {"mean_charges_e": {"Ba": 1.32, "Sr": 1.46, "Si": -0.69}, "charges_of_unlike_sites_e": {"Si1": -0.76, "Si2": -0.55, "Si3": -0.73}, "mean_basin_volumes_Å3": {"Ba": 28.0, "Sr": 21.7, "Si": 29.9}}, "ground_state": {"method": "r²SCAN", "program": "our DFT code", "energy_above_hull_meV_per_atom": 50, "magnetic_order": "none"}, "notes_on_the_results": {"notes": ["The remaining notes are on the crystal's structure and ground state.", "Another structure of this formula, one from the Materials Project in space group C222_1, lies 37 meV per atom below the crystal.", "At its size, the gap in r²SCAN is typically 20 to 40% too narrow, by our tests, and can be under half the real one."]}, "run_times": {"this_property": ["Our DFT code, r²SCAN single point with Bader charges (24 atoms, 60 k-points): 15 s on 16 vCPUs (AMD EPYC)."]}}